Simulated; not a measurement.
{"formula": "BaSrZnAs2", "space_group": "Cmc2_1", "property": "band gap under pressure", "method": {"name": "r²SCAN+rVV10, from cells of slightly less and more volume with the shape and atoms relaxed, at 0 K", "program": "dft", "known_error": "In our tests of r²SCAN on nine mostly stiff crystals without moments, the gap's dE/d ln V was on average 1.0 eV from the measured one and its dE/dP 7 meV per GPa, though a soft crystal's error per GPa can be many times that."}, "caution": "The crystal's structure or ground state is in some doubt; see the notes after the results.", "structure": {"cell": {"a": 4.407, "b": 17.105, "c": 7.53}, "sites": [["Ba", "4a", 0, 0.2059, 0], ["Sr", "4a", 0, 0.0292, 0.3151], ["Zn", "4a", 0, 0.4111, 0.1651], ["As", "4a", 0, 0.1594, 0.5867], ["As", "4a", 0, 0.4416, 0.5227]], "relaxed_in": "r²SCAN+rVV10", "starting_structure": "a guess, made by putting other elements into another crystal's structure, and relaxing or resizing it with learned potentials"}, "values": {"gap_slope_with_pressure_meV_per_GPa": null, "gap_slope_with_log_volume_eV": null, "least_direct_gap_slope_with_log_volume_eV": -2.48, "hydrostatic_bulk_modulus_GPa": 43.8}, "ground_state": {"method": "r²SCAN+rVV10", "program": "dft", "energy_above_hull_meV_per_atom": 0, "band_gap_eV": 0.82, "magnetic_order": "none"}, "notes_on_the_results": {"notes": ["With 2% less and more volume (steps of 0.02 in ln V), and the shape and atoms relaxed, the pressure changes by +0.92 and −0.84 GPa, which is a bulk modulus of 43.8 GPa. Each 1% of volume changes a by 0.21%, b by 0.23% and c by 0.56%.", "The r²SCAN+rVV10 gap changes by +16 meV when squeezed and by −51 meV when stretched. Those make no single slope, as the bottom of the conduction bands moves to another k-point when squeezed. The squeezed side alone gives a dE/d ln V of −0.82 eV and the stretched side −2.55, and neither counts as a result.", "The least direct gap changes by +48 meV when squeezed and by −51 meV when stretched, so its dE/d ln V is −2.48 eV and its dE/dP is 56.5 meV per GPa.", "The remaining notes are on the crystal's structure and ground state.", "At its size, the gap in r²SCAN+rVV10 is typically 20 to 40% too narrow, by our tests, and can be under half the real one."]}, "run_times": {"this_property": ["r²SCAN+rVV10 relaxation in a fixed cell, 6 runs (10 atoms, 160 k-points): from 16 s (2 steps) to 28 s (4 steps) on 16 vCPUs (AMD EPYC), summing to 2.4 min.", "r²SCAN+rVV10 single point with band energies, 3 runs (10 atoms): from 25 s (120 k-points, bands at 26 k-points) to 32 s (80 k-points, bands at 26 k-points) on 4 vCPUs (AMD EPYC), summing to 82 s.", "Together these used 44 vCPU-minutes."]}}